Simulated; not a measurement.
{"film": "amorphous InGaZnO₄", "defect": "one added H", "method": "Plane-wave PAW DFT in VASP 6.6.1, with the potentials In_d, Ga_d_GW, Zn, O and H, at 450 eV, in a periodic amorphous cell of about 72 metal atoms, made self-consistent at the one k-point (¼, ¼, ¼). Each run begins with a rough one in PBEsol, which in a charged cell gives a BRMIX warning, as it starts from neutral atoms. Every run is a single point at a structure that r²SCAN relaxed in our DFT code, in a cell that a learned potential had quenched. A defect's structure is a minimum from a search about one site. It needn't be the lowest there, nor its charge the stable one. The cell has one defect for about 100 O, and a uniform background cancels any charge. Its O are matched to the perfect film's by the least movement, which also names any vacant site, and a distance from the defect is from the nearest of that site and its H. r²SCAN and LAK are meta-GGAs, and HSE06 is a screened hybrid. A shift is a core electron's binding energy, as XPS sees it, less its element's mean in the perfect cell. An initial-state shift has no hole, and is that of the depth of r²SCAN's 1s level, for the metals too. A shift with the hole comes from the cost in total energy of taking an electron from one atom's O 1s, In 3d, Ga 2p or Zn 2p shell and out of the cell, while the valence electrons relax, without spin, and the atoms and the other core electrons are held. That cost less the 1s level's depth is set against its mean over eight O, or two atoms of that metal, drawn at random from the perfect cell, and the difference is added to the initial-state shift. A defect's cell is aligned with the perfect one on the levels of the half of the atoms that lie furthest from the defect. The atoms described are any hydroxyl's O, the nearest metal to any H on metal and, where electrons are trapped, the nearby metal or pair of metals whose spheres gain most s electrons in r²SCAN. Beside an H, those must also match the metals that hold the electrons in our DFT code. If that leaves no O or no metal, the most changed one is added, which is that within 4 Å whose 1s level the defect moves most, up or down. In, Ga and Zn count as bonded to O within 2.65, 2.35 and 2.5 Å, and to H within 2.45, 2.2 and 2.25, and H to O within 1.3.", "film's_making": "The film is modelled by 8 cubic, periodic and stoichiometric cells of 168 atoms, with no surface and no hydrogen of their own. A learned potential cooled each from a melt, at 10 K/ps from 1,900 to 700 K, at no pressure. r²SCAN relaxed the cells to zero pressure, though a cube keeps a shear stress of about 1 GPa, and aged them: it put a vacancy (neutral, and +2) or a proton at each O, or a hydride beside each metal atom, relaxed, undid that and relaxed again, and kept any form that was over 0.04 eV lower with no O–O or metal–metal bond. A wider search can still find lower ones. A sputtered or ALD film isn't made so, and its structure may differ.", "known_errors": "An initial-state shift can have the wrong sign beside a defect: in our first 450 or so defects, r²SCAN's hole added 0.4 to 1.0 eV at a hydroxyl, and took 0.3 to 1.0 eV from a metal with trapped electrons, 0.2 ± 0.1 from a hydride's metal and 0.1 ± 0.2 from an O beside a vacancy. Beside a charged defect that was alone, with no free carriers, the shifts would be roughly 0.2 eV higher for each positive charge and lower for each negative one, which can be 100% of them, and that isn't added. The few drawn atoms leave the zero of the shifts with a hole unsure by about 0.04 eV, or 8% of a shift of 0.5 eV. In five defects' cells, a cutoff of 600 eV or four k-points moved r²SCAN's shifts by at most 0.01 eV, or 2% of their mean size. Between gases, such shifts were within about 5% of those of PySCF with all electrons, though each metal had only two or three gases. No larger cell was tried, and no second code has repeated a film.", "lab_check": "Against hydroxyls' measured O 1s shifts in eight crystalline hydroxides and oxyhydroxides, r²SCAN's were 14% (0.16 eV) off on average, mostly too small, which passes our bar of 25%. LAK's and HSE06's were 12% off. In amorphous InGaZnO₄, ZnGa₂O₄ and ZnAl₂O₄, seven separations of O 1s from a metal's line, less the same in that metal's own oxide, were 92% (0.23 eV) off in r²SCAN, which misses that bar, though the sources themselves scatter by 0.1 to 0.3 eV. The shifts of metal–metal bonds in GaSe and InSe had the right sign and were 33% too small, but are too few for a test. No shift at a vacancy or a hydride was checked.", "series": "XPS shifts: added H atoms in amorphous InGaZnO₄", "cell": {"name": "cell 1, site 162", "atoms_with_no_defect": "In24 Ga24 Zn24 O96", "side_Å": 12.93, "film's_density_g/cm³": 5.84}, "charge": "−1", "hydrogen_is": "H on metal", "atoms_within_4_Å_of_the_defect_or_described_below,_by_their_numbers_in_this_cell,_xyz_in_Å": "H 168: 0.00 0.00 0.00; Zn 56: -1.46 0.58 -0.33; In 1: 1.13 0.34 -1.56; Zn 52: 1.61 -1.49 1.13; Zn 63: 1.33 1.63 1.39; O 166: -0.52 1.66 1.88; O 162: 2.23 -1.14 -0.65; O 75: -2.27 -1.35 -0.31; O 147: 2.02 1.79 -0.36; O 79: -0.39 -0.23 -2.84; O 121: 0.02 -2.69 1.13; O 126: 1.69 -0.03 2.38; O 165: -1.21 2.18 -1.63; Ga 46: -1.71 -2.01 1.40; O 140: -3.12 1.45 0.16; O 113: -1.74 -0.91 2.88; Ga 36: -2.19 -2.50 -1.78; Ga 42: -0.90 0.94 3.56; In 3: -2.24 2.81 1.54; O 104: 2.16 1.46 -2.99", "about_this_form": ["The perfect film here is a lower form of the cell, to which the search for this defect led, though the drawn atoms are the first form's.", "This form came from a search for H on metal, which usually isn't the lowest at this charge: in r²SCAN a hydroxyl beside a metal–metal bond is often lower."], "atoms": [{"line": "O 1s of atom 166", "is": "the most changed O within 4 Å", "neighbours_(and_how_many_O_each_metal_has)": "Ga at 1.87 Å (5 O), Zn at 1.91 Å (4 O), In at 2.10 Å (5 O)", "from_the_defect_Å": 2.56, "in_the_perfect_film": "Zn at 1.96 Å (4 O), Ga at 1.98 Å (5 O), Zn at 2.15 Å (4 O), In at 2.18 Å (5 O)", "moved_from_there_Å": 0.45, "initial-state_shift_in_r²SCAN_eV": -0.43, "of_which_the_change_from_the_perfect_film_eV": -0.73, "shift_with_the_hole_eV": {"r²SCAN": -0.44, "LAK": -0.47, "HSE06": -0.46}}, {"line": "Zn 2p of atom 56", "is": "the nearest metal to an H on metal", "neighbours": "O at 1.94, 2.08 and 2.10 Å; H at 1.60 Å; nearest metal In at 2.88 Å", "from_the_defect_Å": 1.6, "in_the_perfect_film": "O at 1.95, 1.96, 2.00 and 2.15 Å; nearest metal In at 2.91 Å", "moved_from_there_Å": 0.08, "initial-state_shift_in_r²SCAN_eV": 0.7, "of_which_the_change_from_the_perfect_film_eV": -0.01, "shift_with_the_hole_eV": {"r²SCAN": 0.3, "LAK": 0.3, "HSE06": 0.23}}], "other_atoms_within_4_Å": {"columns": "the atom (and its neighbours), its distance from the defect in Å, its initial-state shift in r²SCAN, and the change in that from the perfect film, in eV", "rows": ["In 1 (4 O and 1 H, was 5 O) 1.96 -0.53 -0.07", "Zn 52 (4 O) 2.47 -0.39 -0.19", "Zn 63 (4 O) 2.52 -0.63 -0.40", "O 162 (In2Zn) 2.59 -0.44 -0.20", "O 75 (Ga2Zn) 2.66 0.31 -0.23", "O 147 (InGaZn) 2.73 -0.56 -0.40", "O 79 (In3) 2.87 -0.31 0.00", "O 121 (Ga2Zn) 2.92 -0.02 0.04", "O 126 (GaZn2) 2.93 -0.30 -0.23", "O 165 (InGaZn2, was In2GaZn) 2.98 -0.12 -0.25", "Ga 46 (4 O) 2.98 -0.29 0.04", "O 140 (In2Zn2) 3.44 -0.41 -0.33", "O 113 (InGa2Zn) 3.49 -0.15 -0.11", "Ga 36 (4 O) 3.77 -0.01 -0.10", "Ga 42 (5 O) 3.79 0.11 -0.24", "In 3 (5 O) 3.91 -0.39 -0.27", "O 104 (In2GaZn, was In2Zn) 3.97 -0.43 0.20"]}, "initial-state_shifts_in_r²SCAN_of_the_cell's_96_O": {"mean_change_from_the_perfect_film_of_the_11_within_4_Å_eV": -0.2, "greatest_eV": {"here": 0.91, "at_the_same_sites_in_the_perfect_film": 0.89}, "number_over_+0.8_eV": {"here": 1, "at_the_same_sites_in_the_perfect_film": 1}}, "rough_addition_to_the_shifts_beside_the_defect_if_it_were_alone,_with_no_background_or_free_carriers,_as_a_point_charge_in_the_film's_calculated_static_permittivity_eV": -0.2, "mean_seconds_for_one_hole_on_16_vCPUs,_with_the_last_two_starting_from_r²SCAN's_orbitals": {"the start in PBEsol": 242, "r²SCAN": 328, "LAK": 492, "HSE06": 2688}, "run_times": ["r²SCAN ground state, with core levels and field gradients, in VASP, 2 runs (168 to 169 atoms): 527 to 629 s each on 16 vCPUs (Intel Xeon).", "single points with a core hole in r²SCAN, then LAK, then HSE06, in VASP, 2 runs (169 atoms): 3,510 to 3,994 s each on 16 vCPUs (Intel Xeon).", "LAK ground state, with core levels and field gradients, in VASP (169 atoms): 815 s on 16 vCPUs (AMD EPYC).", "HSE06 ground state, with core levels and field gradients, in VASP (169 atoms): 5,668 s on 16 vCPUs (AMD EPYC)."]}